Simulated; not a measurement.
{"material": "V₂AlC on F-terminated diamond(001)", "family": "contacts to diamond", "design": {"semiconductor": "diamond", "face": "(001)", "contact": "V2AlC", "termination": "F"}, "name": "V₂AlC on F-terminated diamond(001)", "semiconductor": "diamond", "semiconductor_face": "(001)", "contact": "V2AlC", "contact_structure": "MAX phase", "contact_space_group": "P6_3/mmc", "spin": "none, so any magnetic order is left out", "terminating_element": "F", "segregated_element": null, "method": "Periodic cells of alternating semiconductor and contact, each with two interfaces and its own orientation of the contact, which takes the strain. The learned potential PET-MAD chose each cell's endings and arrangement. Our DFT code then relaxed all but the semiconductor's middle in r²SCAN (PAW, 480 eV). The shape in which cell 2 was searched couldn't hold the diamond's dimers in straight rows, so after its relaxation it was doubled, its dimers were aligned, and the potential and then r²SCAN relaxed it again, on the same k-points. A barrier joins r²SCAN's Fermi level to the bulk's HSE06 band edges through the electrostatic potential in that middle, with spin–orbit coupling in the valence edge. It and the interface energy are means of the cell's two interfaces. The interface energy is against the bulk semiconductor and the strained contact, whose strain energy is the learned potential's, at the chemical potentials given, which are in the middle of any range that is left free, and against the pure element for any added atoms. That with no reservoir has each cell at the potentials that favour it least, of those that the two crystals allow. A relaxation has settled once its forces are under 0.12 eV/Å and the next step promises under 0.03 eV, or once they are under 0.35 eV/Å and two steps have gained under 0.03 eV.", "check_against_measurements": {"summary": "This method failed its comparison with measurements on such contacts. Against published hole barriers of 38 contacts on bare or terminated diamond, it was 0.62 eV off (root mean square), and 0.31 eV too high on average. The difference between two contacts or terminations was 0.66 eV off, which ties with the 0.67 eV of predicting none. Compounds and interface energies are unchecked. That comparison came before terminated faces were made to keep their order, and a rerun of most of those cases was no better. The calculated gap is 5.30 eV, against a measured 5.47 (as quoted by Baumann and Nemanich, Journal of Applied Physics 83, 2072, 1998). So these values are this method's, and aren't known to be a real contact's.", "properties": {}}, "notes": ["the interface energy includes the added atoms' binding, against their own gas or crystal, so it can be negative", "every interface is clean and at 0 K; the search lets the outer 3 to 4 Å of each crystal mix, which for a reactive metal can take up most or all of the contact, as that may be only 11 Å thick", "the search is short and can miss the lowest arrangement, and the barriers have no image lowering or band bending", "the k-mesh is shifted to leave out the zone's centre, so states at a band's very edge aren't sampled; a negative barrier means that the Fermi level lies in the band, and its size is rough", "VASP supplied the band edges' small steps from the k-mesh to the true extrema, and the spin–orbit shift", "each face has one terminating atom for each of its outer atoms, and the search favoured arrangements that keep that layer on it under the contact"], "caution": "Some of these results are doubtful; see the notes after them.", "electron_barrier_eV": 1.45, "hole_barrier_eV": 3.84, "hse06_band_gap_eV": 5.3, "interface_energy_J_per_m2": -2.09, "interface_energy_with_no_reservoir_J_per_m2": -0.76, "values_are": "means over the cells", "cells_without_a_result": 0, "barrier_standard_error_eV": 0.16, "barrier_standard_error_is": "from the 0.23 eV by which such a contact's cells usually scatter", "chemical_potentials_against_the_elements_eV": {"C": 0.0, "V": -0.62, "Al": -1.24}, "cells": [{"contact_face": "(0001)", "contact_strains_percent": [0.8, -0.2], "area_angstrom2": 50.7, "formula": "C181Al14F16V42", "electron_barrier_eV": 1.51, "hole_barrier_eV": 3.78, "interface_energy_J_per_m2": -2.03, "rough_electron_barriers_at_the_semiconductors_upper_and_lower_faces_from_the_field_in_its_middle_eV": [1.44, 1.58], "k_mesh": [6, 4, 1], "largest_force_eV_per_angstrom": 0.256, "relaxation_settled": false, "thickest_mixed_layer_angstrom": 0.0, "contact_atoms": 77, "contact_atoms_over_3.6_angstrom_from_the_semiconductors": 77, "structure_from_the_learned_potential": {"lattice_angstrom": [[-5.035, 0.0, 0.0], [-2.518, -10.071, 0.0], [-1.7, -2.95, 39.171]], "species": ["V", "V", "V", "V", "V", "V", "V", "C", "C", "C", "C", "C", "C", "C", "V", "V", "V", "V", "V", "V", "V", "F", "F", "F", "F", "F", "F", "F", "F", "C", "C", "C", "C", "C", "C", "C", "C", "C", "C", "C", "C", "C", "C", "C", "C", "C", "C", "C", "C", "C", "C", "C", "C", "C", "C", "C", "C", "C", "C", "C", "C", "C", "C", "C", "C", "C", "C", "C", "C", "C", "C", "C", "C", "C", "C", "C", "C", "C", "C", "C", "C", "C", "C", "C", "C", "C", "C", "C", "C", "C", "C", "C", "C", "C", "C", "C", "C", "C", "C", "C", "C", "C", "C", "C", "C", "C", "C", "C", "C", "C", "C", "C", "C", "C", "C", "C", "C", "C", "C", "C", "C", "C", "C", "C", "C", "C", "C", "C", "C", "C", "C", "C", "C", "C", "C", "C", "C", "C", "C", "C", "C", "C", "C", "C", "C", "C", "C", "C", "C", "C", "C", "C", "C", "C", "C", "C", "C", "C", "C", "C", "C", "C", "C", "C", "C", "C", "C", "C", "C", "C", "C", "C", "C", "C", "C", "C", "C", "C", "C", "C", "C", "C", "C", "C", "C", "C", "C", "C", "C", "F", "F", "F", "F", "F", "F", "F", "F", "V", "V", "V", "V", "V", "V", "V", "C", "C", "C", "C", "C", "C", "C", "V", "V", "V", "V", "V", "V", "V", "Al", "Al", "Al", "Al", "Al", "Al", "Al", "V", "V", "V", "V", "V", "V", "V", "C", "C", "C", "C", "C", "C", "C", "V", "V", "V", "V", "V", "V", "V", "Al", "Al", "Al", "Al", "Al", "Al", "Al"], "cartesian_positions_angstrom": [[-4.602, -4.919, -13.684], [-4.603, -7.804, -13.684], [-2.092, -6.36, -13.682], [-7.126, -9.241, -13.677], [-4.604, -2.044, -13.676], [-2.092, -3.48, -13.676], [-2.088, -0.608, -13.675], [-5.445, -6.36, -12.541], [-5.442, -3.489, -12.528], [-5.443, -9.231, -12.526], [-2.93, -4.918, -12.519], [-2.929, -7.807, -12.521], [-0.414, -0.614, -12.517], [-2.931, -2.039, -12.512], [-3.771, -6.367, -11.5], [-3.769, -0.581, -11.481], [-1.247, -4.93, -11.483], [-6.282, -7.785, -11.482], [-1.249, -2.07, -11.477], [-3.769, -9.257, -11.476], [-3.77, -3.473, -11.473], [-6.289, -7.578, -9.253], [-3.768, -10.028, -9.24], [-6.282, -5.043, -9.246], [-3.77, -2.577, -9.239], [-3.762, -5.037, -9.213], [-1.254, -2.415, -9.2], [-3.77, -7.519, -9.196], [-3.77, -0.096, -9.195], [-1.258, -4.568, -7.926], [-6.292, -8.02, -7.92], [-3.777, -9.597, -7.91], [-1.261, -2.956, -7.905], [-6.293, -9.63, -7.907], [-3.779, -2.984, -7.903], [-3.775, -4.585, -7.899], [-3.775, -7.994, -7.89], [-2.512, -4.956, -7.142], [-2.52, -2.586, -7.132], [-5.04, -2.585, -7.131], [-5.038, -4.956, -7.14], [-2.511, -7.622, -7.132], [-2.518, -9.996, -7.138], [-5.04, -7.622, -7.134], [-5.036, -9.998, -7.137], [-5.044, -6.288, -6.319], [-5.037, -1.253, -6.316], [-2.514, -6.286, -6.318], [-2.518, -1.255, -6.313], [-2.512, -3.774, -6.146], [-5.038, -3.773, -6.145], [-2.511, -8.811, -6.146], [-5.037, -8.812, -6.145], [-3.778, -6.292, -5.388], [-3.777, -1.257, -5.388], [-6.296, -6.294, -5.385], [-1.26, -1.257, -5.388], [-3.775, -3.774, -5.296], [-1.258, -3.774, -5.289], [-3.773, -8.808, -5.291], [-6.292, -8.81, -5.286], [-6.294, -5.043, -4.448], [-3.778, -5.04, -4.45], [-3.777, -2.508, -4.45], [-3.776, -0.01, -4.449], [-6.295, -7.541, -4.445], [-3.776, -7.542, -4.448], [-1.258, -2.505, -4.448], [-1.258, -0.006, -4.449], [-5.036, -10.071, -3.561], [-5.036, -7.553, -3.561], [-5.036, -5.036, -3.561], [-2.518, -10.071, -3.561], [-2.518, -7.553, -3.561], [-2.518, -5.036, -3.561], [-2.518, -2.518, -3.561], [-5.036, -2.518, -3.561], [-5.036, -8.812, -2.67], [-5.036, -6.294, -2.67], [-5.036, -3.777, -2.67], [-2.518, -8.812, -2.67], [-2.518, -6.294, -2.67], [-2.518, -3.777, -2.67], [-2.518, -1.259, -2.67], [-5.036, -1.259, -2.67], [-1.259, -1.259, -1.78], [-3.777, -8.812, -1.78], [-3.777, -6.294, -1.78], [-3.777, -1.259, -1.78], [-6.294, -8.812, -1.78], [-6.294, -6.294, -1.78], [-1.259, -3.777, -1.78], [-3.777, -3.777, -1.78], [-3.777, -10.071, -0.89], [-3.777, -7.553, -0.89], [-3.777, -5.036, -0.89], [-3.777, 0.0, -0.89], [-6.294, -7.553, -0.89], [-6.294, -5.036, -0.89], [-1.259, -2.518, -0.89], [-3.777, -2.518, -0.89], [-5.036, -2.518, 0.0], [-2.518, -10.071, 0.0], [-2.518, -7.553, 0.0], [-2.518, -2.518, 0.0], [-5.036, -10.071, 0.0], [-5.036, -7.553, 0.0], [-5.036, -5.036, 0.0], [-2.518, -5.036, 0.0], [-5.036, -1.259, 0.89], [-2.518, -8.812, 0.89], [-2.518, -6.294, 0.89], [-2.518, -1.259, 0.89], [-5.036, -8.812, 0.89], [-5.036, -6.294, 0.89], [-5.036, -3.777, 0.89], [-2.518, -3.777, 0.89], [-3.777, -3.777, 1.78], [-3.777, -1.259, 1.78], [-6.294, -8.812, 1.78], [-1.259, -3.777, 1.78], [-1.259, -1.259, 1.78], [-3.777, -8.812, 1.78], [-3.777, -6.294, 1.78], [-6.294, -6.294, 1.78], [-3.777, -2.518, 2.67], [-6.294, -10.071, 2.67], [-6.294, -7.553, 2.67], [-1.259, -2.518, 2.67], [-3.777, -10.071, 2.67], [-3.777, -7.553, 2.67], [-3.777, -5.036, 2.67], [-1.259, -5.036, 2.67], [-2.518, -5.036, 3.561], [-2.518, -2.518, 3.561], [-5.036, -10.071, 3.561], [-5.036, -5.036, 3.561], [-5.036, -2.518, 3.561], [-2.518, -10.071, 3.561], [-2.518, -7.553, 3.561], [-5.036, -7.553, 3.561], [-5.041, -1.244, 4.446], [-2.523, -3.794, 4.446], [-2.52, -6.281, 4.448], [-5.038, -3.787, 4.446], [-2.524, -1.246, 4.449], [-5.036, -6.282, 4.446], [-5.036, -8.824, 4.451], [-2.52, -8.825, 4.448], [-3.784, -1.245, 5.335], [-1.262, -1.25, 5.336], [-3.78, -3.784, 5.334], [-6.294, -6.279, 5.328], [-3.778, -6.283, 5.33], [-1.262, -3.791, 5.331], [-6.297, -8.828, 5.337], [-3.776, -8.828, 5.334], [-3.781, -2.514, 6.177], [-1.266, -2.523, 6.178], [-6.298, -7.549, 6.17], [-3.776, -7.555, 6.171], [-3.776, -5.035, 6.27], [-1.262, -0.001, 6.274], [-1.263, -5.036, 6.275], [-3.787, -0.002, 6.278], [-5.039, -2.515, 7.032], [-5.035, -7.552, 7.026], [-2.52, -7.551, 7.033], [-2.526, -2.521, 7.033], [-5.03, -5.041, 7.2], [-2.524, -5.038, 7.203], [-2.525, -10.072, 7.205], [-2.523, 0.003, 7.202], [-5.038, -8.734, 8.023], [-5.037, -3.707, 8.017], [-5.044, -1.328, 8.02], [-2.522, -8.741, 8.022], [-2.527, -6.366, 8.024], [-5.035, -6.37, 8.022], [-2.525, -1.333, 8.021], [-2.526, -3.705, 8.02], [-6.298, -6.742, 8.778], [-1.262, -3.332, 8.78], [-6.298, -8.337, 8.789], [-3.786, -1.694, 8.788], [-3.779, -8.371, 8.794], [-1.262, -1.734, 8.787], [-3.78, -3.307, 8.805], [-3.779, -6.762, 8.805], [-3.786, -1.161, 10.082], [-3.772, -8.908, 10.086], [-6.303, -6.28, 10.088], [-1.266, -3.798, 10.091], [-6.294, -8.754, 10.12], [-1.258, -1.324, 10.122], [-3.786, -3.76, 10.138], [-3.791, -6.307, 10.135], [-6.304, -7.881, 12.364], [-1.268, -2.098, 12.365], [-3.786, -9.281, 12.369], [-3.787, -0.703, 12.37], [-3.789, -3.568, 12.374], [-3.789, -6.422, 12.375], [-1.267, -4.991, 12.391], [-7.143, -9.313, 13.401], [-2.109, -0.667, 13.403], [-2.11, -3.546, 13.411], [-2.11, -6.434, 13.411], [-4.633, -2.12, 13.415], [-4.634, -7.863, 13.417], [-4.631, -4.992, 13.431], [-0.431, -0.672, 14.565], [-2.945, -2.109, 14.566], [-5.467, -9.308, 14.565], [-2.944, -7.872, 14.566], [-2.945, -4.99, 14.573], [-5.468, -3.548, 14.574], [-5.468, -6.433, 14.575], [-3.792, -3.55, 16.733], [-1.276, -2.111, 16.733], [-3.794, -0.674, 16.732], [-3.792, -6.431, 16.733], [-1.274, -4.99, 16.735], [-3.794, -9.307, 16.732], [-6.311, -7.87, 16.733], [-5.467, -3.552, 18.904], [-2.95, -2.113, 18.904], [-0.432, -0.674, 18.905], [-5.467, -6.43, 18.904], [-2.95, -4.991, 18.904], [-5.467, -9.307, 18.905], [-2.95, -7.869, 18.904], [-4.627, -4.989, 20.027], [-2.109, -3.55, 20.027], [-4.627, -2.112, 20.028], [-4.626, -7.867, 20.028], [-2.109, -6.428, 20.027], [-2.109, -0.673, 20.028], [-7.144, -9.305, 20.028], [-3.785, -3.551, 21.152], [-1.267, -2.112, 21.152], [-3.785, -0.673, 21.153], [-3.785, -6.427, 21.152], [-1.267, -4.989, 21.152], [-3.785, -9.305, 21.153], [-6.303, -7.866, 21.152], [-5.458, -3.552, 23.321], [-2.941, -2.115, 23.32], [-0.425, -0.675, 23.32], [-5.458, -6.427, 23.32], [-2.941, -4.99, 23.321], [-5.46, -9.306, 23.318], [-2.942, -7.866, 23.32]]}, "structure_relaxed_in_r2scan": {"lattice_angstrom": [[-5.035, 0.0, 0.0], [-2.518, -10.071, 0.0], [-1.646, -2.937, 41.297]], "species": ["V", "V", "V", "V", "V", "V", "V", "C", "C", "C", "C", "C", "C", "C", "V", "V", "V", "V", "V", "V", "V", "F", "F", "F", "F", "F", "F", "F", "F", "C", "C", "C", "C", "C", "C", "C", "C", "C", "C", "C", "C", "C", "C", "C", "C", "C", "C", "C", "C", "C", "C", "C", "C", "C", "C", "C", "C", "C", "C", "C", "C", "C", "C", "C", "C", "C", "C", "C", "C", "C", "C", "C", "C", "C", "C", "C", "C", "C", "C", "C", "C", "C", "C", "C", "C", "C", "C", "C", "C", "C", "C", "C", "C", "C", "C", "C", "C", "C", "C", "C", "C", "C", "C", "C", "C", "C", "C", "C", "C", "C", "C", "C", "C", "C", "C", "C", "C", "C", "C", "C", "C", "C", "C", "C", "C", "C", "C", "C", "C", "C", "C", "C", "C", "C", "C", "C", "C", "C", "C", "C", "C", "C", "C", "C", "C", "C", "C", "C", "C", "C", "C", "C", "C", "C", "C", "C", "C", "C", "C", "C", "C", "C", "C", "C", "C", "C", "C", "C", "C", "C", "C", "C", "C", "C", "C", "C", "C", "C", "C", "C", "C", "C", "C", "C", "C", "C", "C", "C", "C", "F", "F", "F", "F", "F", "F", "F", "F", "V", "V", "V", "V", "V", "V", "V", "C", "C", "C", "C", "C", "C", "C", "V", "V", "V", "V", "V", "V", "V", "Al", "Al", "Al", "Al", "Al", "Al", "Al", "V", "V", "V", "V", "V", "V", "V", "C", "C", "C", "C", "C", "C", "C", "V", "V", "V", "V", "V", "V", "V", "Al", "Al", "Al", "Al", "Al", "Al", "Al"], "cartesian_positions_angstrom": [[-4.635, -4.932, -14.957], [-4.635, -7.809, -14.957], [-2.117, -6.37, -14.957], [-7.152, -9.248, -14.956], [-4.635, -2.054, -14.956], [-2.117, -3.493, -14.957], [-2.117, -0.616, -14.957], [-5.478, -6.369, -13.814], [-5.478, -3.492, -13.813], [-5.478, -9.246, -13.812], [-2.96, -4.93, -13.812], [-2.96, -7.808, -13.812], [-0.443, -0.614, -13.813], [-2.96, -2.053, -13.813], [-3.806, -6.368, -12.778], [-3.806, -0.613, -12.777], [-1.287, -4.93, -12.776], [-6.323, -7.806, -12.777], [-1.288, -2.053, -12.777], [-3.805, -9.246, -12.776], [-3.805, -3.491, -12.777], [-6.291, -7.55, -9.202], [-3.777, -10.078, -9.205], [-6.302, -5.049, -9.205], [-3.779, -2.505, -9.195], [-3.773, -5.038, -9.206], [-1.255, -2.519, -9.196], [-3.78, -7.557, -9.208], [-3.771, -0.019, -9.197], [-1.261, -4.599, -7.934], [-6.296, -8.003, -7.933], [-3.777, -9.634, -7.934], [-1.257, -2.977, -7.93], [-6.29, -9.626, -7.931], [-3.777, -2.962, -7.928], [-3.777, -4.586, -7.936], [-3.774, -8.009, -7.938], [-2.522, -4.964, -7.129], [-2.514, -2.602, -7.127], [-5.038, -2.595, -7.125], [-5.033, -4.961, -7.128], [-2.52, -7.634, -7.128], [-2.516, -9.994, -7.13], [-5.033, -7.636, -7.132], [-5.034, -9.999, -7.125], [-5.034, -6.299, -6.317], [-5.035, -1.258, -6.313], [-2.519, -6.298, -6.312], [-2.514, -1.265, -6.313], [-2.519, -3.783, -6.144], [-5.035, -3.779, -6.144], [-2.517, -8.815, -6.143], [-5.035, -8.814, -6.145], [-3.779, -6.294, -5.385], [-3.774, -1.263, -5.387], [-6.293, -6.296, -5.388], [-1.257, -1.255, -5.384], [-3.777, -3.779, -5.293], [-1.258, -3.776, -5.294], [-3.777, -8.811, -5.295], [-6.293, -8.814, -5.293], [-6.294, -5.045, -4.451], [-3.776, -5.044, -4.448], [-3.776, -2.513, -4.449], [-3.777, -0.011, -4.45], [-6.294, -7.546, -4.45], [-3.776, -7.546, -4.448], [-1.259, -2.509, -4.45], [-1.259, -0.004, -4.448], [-5.036, -10.071, -3.561], [-5.036, -7.553, -3.561], [-5.036, -5.036, -3.561], [-2.518, -10.071, -3.561], [-2.518, -7.553, -3.561], [-2.518, -5.036, -3.561], [-2.518, -2.518, -3.561], [-5.036, -2.518, -3.561], [-5.036, -8.812, -2.67], [-5.036, -6.294, -2.67], [-5.036, -3.777, -2.67], [-2.518, -8.812, -2.67], [-2.518, -6.294, -2.67], [-2.518, -3.777, -2.67], [-2.518, -1.259, -2.67], [-5.036, -1.259, -2.67], [-1.259, -1.259, -1.78], [-3.777, -8.812, -1.78], [-3.777, -6.294, -1.78], [-3.777, -1.259, -1.78], [-6.294, -8.812, -1.78], [-6.294, -6.294, -1.78], [-1.259, -3.777, -1.78], [-3.777, -3.777, -1.78], [-3.777, -10.071, -0.89], [-3.777, -7.553, -0.89], [-3.777, -5.036, -0.89], [-3.777, 0.0, -0.89], [-6.294, -7.553, -0.89], [-6.294, -5.036, -0.89], [-1.259, -2.518, -0.89], [-3.777, -2.518, -0.89], [-5.036, -2.518, 0.0], [-2.518, -10.071, 0.0], [-2.518, -7.553, 0.0], [-2.518, -2.518, 0.0], [-5.036, -10.071, 0.0], [-5.036, -7.553, 0.0], [-5.036, -5.036, 0.0], [-2.518, -5.036, 0.0], [-5.036, -1.259, 0.89], [-2.518, -8.812, 0.89], [-2.518, -6.294, 0.89], [-2.518, -1.259, 0.89], [-5.036, -8.812, 0.89], [-5.036, -6.294, 0.89], [-5.036, -3.777, 0.89], [-2.518, -3.777, 0.89], [-3.777, -3.777, 1.78], [-3.777, -1.259, 1.78], [-6.294, -8.812, 1.78], [-1.259, -3.777, 1.78], [-1.259, -1.259, 1.78], [-3.777, -8.812, 1.78], [-3.777, -6.294, 1.78], [-6.294, -6.294, 1.78], [-3.777, -2.518, 2.67], [-6.294, -10.071, 2.67], [-6.294, -7.553, 2.67], [-1.259, -2.518, 2.67], [-3.777, -10.071, 2.67], [-3.777, -7.553, 2.67], [-3.777, -5.036, 2.67], [-1.259, -5.036, 2.67], [-2.518, -5.036, 3.561], [-2.518, -2.518, 3.561], [-5.036, -10.071, 3.561], [-5.036, -5.036, 3.561], [-5.036, -2.518, 3.561], [-2.518, -10.071, 3.561], [-2.518, -7.553, 3.561], [-5.036, -7.553, 3.561], [-5.035, -1.245, 4.448], [-2.519, -3.79, 4.449], [-2.518, -6.281, 4.448], [-5.036, -3.79, 4.448], [-2.516, -1.245, 4.447], [-5.034, -6.281, 4.448], [-5.034, -8.826, 4.449], [-2.517, -8.826, 4.449], [-3.775, -1.247, 5.332], [-1.258, -1.244, 5.335], [-3.778, -3.79, 5.336], [-6.294, -6.28, 5.333], [-3.776, -6.28, 5.334], [-1.26, -3.788, 5.336], [-6.292, -8.829, 5.336], [-3.775, -8.827, 5.337], [-3.776, -2.518, 6.174], [-1.259, -2.515, 6.176], [-6.294, -7.553, 6.171], [-3.776, -7.553, 6.173], [-3.778, -5.036, 6.275], [-1.257, -0.002, 6.279], [-1.264, -5.035, 6.274], [-3.776, -0.004, 6.275], [-5.035, -2.518, 7.025], [-5.035, -7.553, 7.022], [-2.516, -7.552, 7.023], [-2.519, -2.516, 7.025], [-5.04, -5.035, 7.198], [-2.52, -5.035, 7.202], [-2.515, -10.074, 7.204], [-2.518, 0.0, 7.202], [-5.034, -8.733, 8.009], [-5.037, -3.699, 8.007], [-5.036, -1.34, 8.012], [-2.518, -8.735, 8.007], [-2.519, -6.373, 8.01], [-5.038, -6.372, 8.007], [-2.515, -1.337, 8.011], [-2.519, -3.696, 8.007], [-6.295, -6.744, 8.809], [-1.26, -3.332, 8.811], [-6.295, -8.367, 8.808], [-3.775, -1.707, 8.813], [-3.775, -8.37, 8.814], [-1.259, -1.71, 8.814], [-3.779, -3.332, 8.81], [-3.779, -6.743, 8.809], [-3.775, -1.243, 10.082], [-3.774, -8.828, 10.086], [-6.298, -6.287, 10.08], [-1.259, -3.782, 10.083], [-6.294, -8.816, 10.082], [-1.257, -1.257, 10.088], [-3.78, -3.785, 10.084], [-3.776, -6.282, 10.081], [-6.28, -7.869, 13.313], [-1.245, -2.111, 13.313], [-3.762, -9.305, 13.314], [-3.762, -0.676, 13.314], [-3.764, -3.552, 13.312], [-3.763, -6.429, 13.312], [-1.243, -4.99, 13.315], [-7.125, -9.306, 14.347], [-2.09, -0.673, 14.347], [-2.09, -3.551, 14.345], [-2.09, -6.429, 14.345], [-4.608, -2.112, 14.347], [-4.608, -7.867, 14.347], [-4.607, -4.99, 14.348], [-0.415, -0.672, 15.488], [-2.933, -2.111, 15.488], [-5.451, -9.304, 15.488], [-2.933, -7.865, 15.488], [-2.933, -4.988, 15.488], [-5.451, -3.549, 15.488], [-5.451, -6.427, 15.488], [-3.781, -3.55, 17.649], [-1.263, -2.111, 17.65], [-3.78, -0.673, 17.65], [-3.781, -6.428, 17.649], [-1.263, -4.989, 17.649], [-3.78, -9.305, 17.649], [-6.298, -7.866, 17.649], [-5.452, -3.55, 19.788], [-2.934, -2.112, 19.788], [-0.417, -0.673, 19.788], [-5.452, -6.428, 19.788], [-2.934, -4.989, 19.788], [-5.452, -9.305, 19.788], [-2.934, -7.866, 19.788], [-4.607, -4.99, 20.906], [-2.09, -3.551, 20.906], [-4.607, -2.112, 20.906], [-4.607, -7.867, 20.906], [-2.09, -6.428, 20.906], [-2.09, -0.674, 20.906], [-7.125, -9.306, 20.906], [-3.762, -3.552, 22.023], [-1.245, -2.113, 22.023], [-3.762, -0.674, 22.023], [-3.762, -6.429, 22.023], [-1.245, -4.99, 22.023], [-3.762, -9.306, 22.023], [-6.28, -7.868, 22.023], [-5.434, -3.552, 24.168], [-2.916, -2.113, 24.168], [-0.398, -0.674, 24.168], [-5.434, -6.429, 24.168], [-2.916, -4.99, 24.168], [-5.434, -9.306, 24.168], [-2.916, -7.868, 24.168]]}}, {"contact_face": "(0001)", "contact_strains_percent": [4.7, 0.8], "area_angstrom2": 76.1, "formula": "C246Al20F24V60", "electron_barrier_eV": 1.39, "hole_barrier_eV": 3.9, "interface_energy_J_per_m2": -2.16, "rough_electron_barriers_at_the_semiconductors_upper_and_lower_faces_from_the_field_in_its_middle_eV": [1.28, 1.5], "k_mesh": [6, 2, 1], "largest_force_eV_per_angstrom": 0.186, "relaxation_settled": false, "thickest_mixed_layer_angstrom": 0.0, "contact_atoms": 110, "contact_atoms_over_3.6_angstrom_from_the_semiconductors": 110, "structure_from_the_learned_potential": {"lattice_angstrom": [[-5.035, 0.0, 0.0], [-5.035, -15.106, 0.0], [-1.654, -1.273, 37.065]], "species": ["V", "V", "V", "V", "V", "C", "C", "C", "C", "C", "V", "V", "V", "V", "V", "F", "F", "F", "F", "F", "F", "C", "C", "C", "C", "C", "C", "C", "C", "C", "C", "C", "C", "C", "C", "C", "C", "C", "C", "C", "C", "C", "C", "C", "C", "C", "C", "C", "C", "C", "C", "C", "C", "C", "C", "C", "C", "C", "C", "C", "C", "C", "C", "C", "C", "C", "C", "C", "C", "C", "C", "C", "C", "C", "C", "C", "C", "C", "C", "C", "C", "C", "C", "C", "C", "C", "C", "C", "C", "C", "C", "C", "C", "C", "C", "C", "C", "C", "C", "C", "C", "C", "C", "C", "C", "C", "C", "C", "C", "C", "C", "C", "C", "C", "C", "C", "C", "C", "C", "C", "C", "C", "C", "C", "C", "C", "C", "C", "C", "F", "F", "F", "F", "F", "F", "V", "V", "V", "V", "V", "C", "C", "C", "C", "C", "V", "V", "V", "V", "V", "Al", "Al", "Al", "Al", "Al", "V", "V", "V", "V", "V", "C", "C", "C", "C", "C", "V", "V", "V", "V", "V", "Al", "Al", "Al", "Al", "Al", "V", "V", "V", "V", "V", "C", "C", "C", "C", "C", "V", "V", "V", "V", "V", "F", "F", "F", "F", "F", "F", "C", "C", "C", "C", "C", "C", "C", "C", "C", "C", "C", "C", "C", "C", "C", "C", "C", "C", "C", "C", "C", "C", "C", "C", "C", "C", "C", "C", "C", "C", "C", "C", "C", "C", "C", "C", "C", "C", "C", "C", "C", "C", "C", "C", "C", "C", "C", "C", "C", "C", "C", "C", "C", "C", "C", "C", "C", "C", "C", "C", "C", "C", "C", "C", "C", "C", "C", "C", "C", "C", "C", "C", "C", "C", "C", "C", "C", "C", "C", "C", "C", "C", "C", "C", "C", "C", "C", "C", "C", "C", "C", "C", "C", "C", "C", "C", "C", "C", "C", "C", "C", "C", "C", "C", "C", "C", "C", "C", "F", "F", "F", "F", "F", "F", "V", "V", "V", "V", "V", "C", "C", "C", "C", "C", "V", "V", "V", "V", "V", "Al", "Al", "Al", "Al", "Al", "V", "V", "V", "V", "V", "C", "C", "C", "C", "C", "V", "V", "V", "V", "V", "Al", "Al", "Al", "Al", "Al"], "cartesian_positions_angstrom": [[-3.368, 0.001, -12.7], [-5.893, -4.53, -12.694], [-0.862, -1.513, -12.693], [-3.373, -3.023, -12.695], [-3.381, -6.039, -12.694], [-6.719, -6.049, -11.579], [-4.197, -1.502, -11.581], [-1.688, 0.0, -11.567], [-1.688, -3.034, -11.564], [-4.21, -4.52, -11.563], [-5.028, 0.001, -10.583], [-2.508, -1.525, -10.583], [-5.03, -6.03, -10.579], [-5.028, -2.988, -10.577], [-2.52, -4.561, -10.578], [-5.044, 0.0, -8.358], [-2.5, -5.002, -8.336], [-5.039, -2.538, -8.343], [-2.491, -2.504, -8.318], [-5.055, -5.063, -8.313], [-5.062, -7.555, -8.31], [-4.576, 0.002, -7.028], [-4.575, -2.522, -7.021], [-2.97, -5.027, -7.017], [-2.971, -2.514, -7.015], [-4.578, -5.044, -7.009], [-2.971, 0.001, -7.011], [-2.585, -6.296, -6.258], [-4.972, -1.257, -6.259], [-2.585, -3.772, -6.245], [-4.961, -3.777, -6.245], [-2.597, -1.258, -6.239], [-4.959, -6.3, -6.239], [-3.773, -3.778, -5.259], [-3.771, -6.295, -5.261], [-1.263, -1.258, -5.424], [-3.784, -1.257, -5.261], [-6.293, -6.297, -5.426], [-1.256, -3.777, -5.421], [-3.774, -5.037, -4.406], [-3.773, -7.551, -4.405], [-3.779, -2.518, -4.406], [-3.78, 0.003, -4.406], [-1.258, -2.516, -4.495], [-6.295, -5.038, -4.495], [-5.036, -5.036, -3.561], [-5.036, -2.518, -3.561], [-2.518, -5.036, -3.561], [-2.518, -2.518, -3.561], [-2.518, 0.0, -3.561], [0.0, 0.0, -3.561], [-5.036, -3.777, -2.67], [-5.036, -1.259, -2.67], [-2.518, -3.777, -2.67], [-2.518, -1.259, -2.67], [-5.036, -6.294, -2.67], [-2.518, -6.294, -2.67], [-3.777, -6.294, -1.78], [-3.777, -3.777, -1.78], [-6.294, -6.294, -1.78], [-6.294, -3.777, -1.78], [-1.259, -1.259, -1.78], [-3.777, -1.259, -1.78], [-3.777, -5.036, -0.89], [-3.777, -2.518, -0.89], [-6.294, -5.036, -0.89], [-1.259, -2.518, -0.89], [-1.259, 0.0, -0.89], [-3.777, 0.0, -0.89], [-2.518, -7.553, 0.0], [-2.518, -5.036, 0.0], [-5.036, -7.553, 0.0], [-5.036, -5.036, 0.0], [-5.036, -2.518, 0.0], [-2.518, -2.518, 0.0], [-2.518, -6.294, 0.89], [-2.518, -3.777, 0.89], [-5.036, -6.294, 0.89], [-5.036, -3.777, 0.89], [-5.036, -1.259, 0.89], [-2.518, -1.259, 0.89], [-3.777, -1.259, 1.78], [-6.294, -6.294, 1.78], [-1.259, -1.259, 1.78], [-3.777, -6.294, 1.78], [-3.777, -3.777, 1.78], [-1.259, -3.777, 1.78], [-6.294, -7.553, 2.67], [-6.294, -5.036, 2.67], [-3.777, -7.553, 2.67], [-3.777, -5.036, 2.67], [-3.777, -2.518, 2.67], [-1.259, -2.518, 2.67], [-2.518, -2.518, 3.561], [-5.036, -7.553, 3.561], [-5.036, -2.518, 3.561], [-2.518, -7.553, 3.561], [-2.518, -5.036, 3.561], [-5.036, -5.036, 3.561], [-5.043, -6.295, 4.45], [-5.048, -3.778, 4.446], [-2.508, -3.776, 4.448], [-2.508, -6.294, 4.448], [-5.048, -1.259, 4.447], [-2.511, -1.259, 4.451], [-1.261, -1.259, 5.386], [-3.773, -6.292, 5.291], [-6.295, -3.778, 5.387], [-3.78, -3.774, 5.288], [-6.294, -6.293, 5.388], [-3.783, -1.258, 5.289], [-3.771, -7.552, 6.146], [-1.263, -2.518, 6.313], [-6.292, -5.036, 6.316], [-3.776, -5.032, 6.144], [-3.784, -2.515, 6.142], [-3.784, -0.001, 6.141], [-4.96, -5.035, 7.136], [-2.6, -0.001, 7.124], [-2.599, -2.514, 7.123], [-2.59, -5.029, 7.133], [-4.969, -2.516, 7.14], [-2.585, -7.551, 7.143], [-2.972, -1.258, 7.899], [0.46, -1.258, 7.91], [-4.579, -3.778, 7.909], [-2.973, -3.766, 7.901], [-2.979, -6.285, 7.903], [-4.583, -6.3, 7.901], [-2.483, -1.257, 9.198], [-2.484, -3.743, 9.204], [-5.068, -6.316, 9.205], [-5.052, -3.806, 9.229], [-2.513, -6.254, 9.226], [-5.039, -1.258, 9.242], [-2.53, -5.831, 11.458], [-5.039, -4.253, 11.46], [-2.531, -2.79, 11.459], [-5.054, -7.296, 11.462], [-5.033, -1.264, 11.467], [-5.871, -5.782, 12.438], [-3.35, -4.297, 12.44], [-3.347, -1.265, 12.447], [-5.878, -2.766, 12.455], [-3.365, -7.314, 12.457], [-1.664, -4.286, 13.571], [-4.176, -2.778, 13.573], [-6.695, -7.303, 13.57], [-4.183, -5.794, 13.572], [-1.666, -1.264, 13.578], [-5.003, -4.286, 15.725], [-2.484, -2.776, 15.727], [-5.001, -1.265, 15.725], [-5.004, -7.306, 15.727], [-2.485, -5.795, 15.725], [-1.662, -4.287, 17.879], [-4.18, -2.776, 17.879], [-1.662, -1.266, 17.879], [-6.698, -7.308, 17.878], [-4.18, -5.797, 17.878], [-5.865, -5.796, 18.968], [-3.347, -4.285, 18.968], [-5.864, -2.775, 18.969], [-3.347, -1.264, 18.969], [-3.347, -7.306, 18.968], [-5.03, -4.286, 20.057], [-2.512, -2.775, 20.057], [-5.03, -1.264, 20.058], [-5.03, -7.307, 20.057], [-2.513, -5.796, 20.057], [-1.688, -4.288, 22.21], [-4.204, -2.778, 22.208], [-1.689, -1.266, 22.211], [-6.724, -7.307, 22.208], [-4.205, -5.798, 22.21], [-5.891, -7.552, -12.7], [-8.409, -12.082, -12.694], [-3.382, -9.065, -12.695], [-5.893, -10.575, -12.694], [-5.897, -13.591, -12.692], [-9.233, -13.602, -11.58], [-6.72, -9.054, -11.58], [-4.214, -7.552, -11.569], [-4.21, -10.584, -11.565], [-6.725, -12.07, -11.561], [-7.56, -7.551, -10.584], [-5.031, -9.078, -10.581], [-7.543, -13.583, -10.581], [-7.556, -10.542, -10.578], [-5.029, -12.116, -10.578], [-7.549, -7.553, -8.353], [-5.043, -12.553, -8.348], [-7.543, -10.091, -8.342], [-5.059, -10.05, -8.315], [-7.532, -12.611, -8.322], [-7.522, -15.102, -8.309], [-8.012, -7.556, -7.024], [-8.009, -10.08, -7.022], [-4.577, -12.58, -7.025], [-4.578, -10.065, -7.011], [-8.007, -12.595, -7.016], [-4.58, -7.554, -7.011], [-4.966, -13.844, -6.259], [-7.62, -8.815, -6.257], [-4.964, -11.329, -6.246], [-7.627, -11.333, -6.246], [-4.957, -8.811, -6.236], [-7.629, -13.847, -6.241], [-6.295, -11.332, -5.424], [-6.295, -13.848, -5.428], [-3.77, -8.812, -5.258], [-6.291, -8.813, -5.424], [-8.813, -13.845, -5.263], [-3.777, -11.33, -5.26], [-6.294, -12.59, -4.495], [-6.294, -15.105, -4.496], [-6.295, -10.071, -4.496], [-6.295, -7.554, -4.495], [-3.775, -10.073, -4.403], [-8.814, -12.588, -4.406], [-7.553, -12.589, -3.561], [-7.553, -10.071, -3.561], [-5.035, -12.589, -3.561], [-5.035, -10.071, -3.561], [-5.035, -7.553, -3.561], [-2.518, -7.553, -3.561], [-7.553, -11.33, -2.67], [-7.553, -8.812, -2.67], [-5.035, -11.33, -2.67], [-5.035, -8.812, -2.67], [-7.553, -13.848, -2.67], [-5.035, -13.848, -2.67], [-6.294, -13.848, -1.78], [-6.294, -11.33, -1.78], [-8.812, -13.848, -1.78], [-8.812, -11.33, -1.78], [-3.777, -8.812, -1.78], [-6.294, -8.812, -1.78], [-6.294, -12.589, -0.89], [-6.294, -10.071, -0.89], [-8.812, -12.589, -0.89], [-3.777, -10.071, -0.89], [-3.777, -7.553, -0.89], [-6.294, -7.553, -0.89], [-5.035, -15.106, 0.0], [-5.035, -12.589, 0.0], [-7.553, -15.106, 0.0], [-7.553, -12.589, 0.0], [-7.553, -10.071, 0.0], [-5.035, -10.071, 0.0], [-5.035, -13.848, 0.89], [-5.035, -11.33, 0.89], [-7.553, -13.848, 0.89], [-7.553, -11.33, 0.89], [-7.553, -8.812, 0.89], [-5.035, -8.812, 0.89], [-6.294, -8.812, 1.78], [-8.812, -13.848, 1.78], [-3.777, -8.812, 1.78], [-6.294, -13.848, 1.78], [-6.294, -11.33, 1.78], [-3.777, -11.33, 1.78], [-8.812, -15.106, 2.67], [-8.812, -12.589, 2.67], [-6.294, -15.106, 2.67], [-6.294, -12.589, 2.67], [-6.294, -10.071, 2.67], [-3.777, -10.071, 2.67], [-5.035, -10.071, 3.561], [-7.553, -15.106, 3.561], [-7.553, -10.071, 3.561], [-5.035, -15.106, 3.561], [-5.035, -12.589, 3.561], [-7.553, -12.589, 3.561], [-7.544, -13.848, 4.448], [-7.543, -11.33, 4.448], [-5.043, -11.329, 4.449], [-5.048, -13.846, 4.446], [-7.542, -8.812, 4.448], [-5.044, -8.812, 4.452], [-3.771, -8.812, 5.292], [-6.295, -13.846, 5.387], [-8.809, -11.332, 5.29], [-6.294, -11.332, 5.388], [-8.816, -13.849, 5.288], [-6.294, -8.813, 5.39], [-6.3, -15.106, 6.313], [-3.77, -10.072, 6.146], [-8.811, -12.59, 6.145], [-6.294, -12.588, 6.316], [-6.292, -10.072, 6.315], [-6.292, -7.553, 6.315], [-7.627, -12.592, 7.134], [-4.958, -7.555, 7.127], [-4.958, -10.068, 7.126], [-4.961, -12.589, 7.135], [-7.62, -10.074, 7.144], [-4.97, -15.106, 7.14], [-4.582, -8.811, 7.902], [-2.977, -8.813, 7.912], [-8.01, -11.339, 7.911], [-4.579, -11.324, 7.897], [-4.576, -13.846, 7.907], [-8.006, -13.855, 7.904], [-5.067, -8.808, 9.202], [-5.062, -11.305, 9.201], [-7.516, -13.874, 9.205], [-7.541, -11.368, 9.232], [-5.048, -13.816, 9.228], [-7.555, -8.811, 9.247], [-5.038, -13.384, 11.459], [-7.565, -11.808, 11.461], [-5.053, -10.345, 11.462], [-7.566, -14.85, 11.459], [-7.565, -8.818, 11.467], [-8.386, -13.34, 12.44], [-5.87, -11.855, 12.44], [-5.872, -8.819, 12.446], [-8.4, -10.322, 12.457], [-5.878, -14.868, 12.456], [-4.183, -11.841, 13.573], [-6.695, -10.333, 13.571], [-9.211, -14.857, 13.573], [-6.7, -13.349, 13.572], [-4.187, -8.818, 13.578], [-7.521, -11.841, 15.725], [-5.004, -10.33, 15.727], [-7.519, -8.818, 15.724], [-7.52, -14.86, 15.727], [-5.003, -13.35, 15.726], [-4.18, -11.84, 17.879], [-6.698, -10.329, 17.878], [-4.18, -8.819, 17.878], [-9.216, -14.861, 17.879], [-6.698, -13.35, 17.879], [-8.382, -13.349, 18.969], [-5.865, -11.838, 18.968], [-8.383, -10.328, 18.968], [-5.865, -8.817, 18.968], [-5.864, -14.86, 18.969], [-7.548, -11.839, 20.057], [-5.03, -10.328, 20.057], [-7.549, -8.817, 20.057], [-7.548, -14.86, 20.057], [-5.03, -13.349, 20.057], [-4.206, -11.84, 22.21], [-6.724, -10.331, 22.208], [-4.208, -8.819, 22.21], [-9.24, -14.86, 22.209], [-6.723, -13.35, 22.21]]}, "structure_relaxed_in_r2scan": {"lattice_angstrom": [[-5.035, 0.0, 0.0], [-5.035, -15.106, 0.0], [-1.586, -1.256, 39.332]], "species": ["V", "V", "V", "V", "V", "C", "C", "C", "C", "C", "V", "V", "V", "V", "V", "F", "F", "F", "F", "F", "F", "C", "C", "C", "C", "C", "C", "C", "C", "C", "C", "C", "C", "C", "C", "C", "C", "C", "C", "C", "C", "C", "C", "C", "C", "C", "C", "C", "C", "C", "C", "C", "C", "C", "C", "C", "C", "C", "C", "C", "C", "C", "C", "C", "C", "C", "C", "C", "C", "C", "C", "C", "C", "C", "C", "C", "C", "C", "C", "C", "C", "C", "C", "C", "C", "C", "C", "C", "C", "C", "C", "C", "C", "C", "C", "C", "C", "C", "C", "C", "C", "C", "C", "C", "C", "C", "C", "C", "C", "C", "C", "C", "C", "C", "C", "C", "C", "C", "C", "C", "C", "C", "C", "C", "C", "C", "C", "C", "C", "F", "F", "F", "F", "F", "F", "V", "V", "V", "V", "V", "C", "C", "C", "C", "C", "V", "V", "V", "V", "V", "Al", "Al", "Al", "Al", "Al", "V", "V", "V", "V", "V", "C", "C", "C", "C", "C", "V", "V", "V", "V", "V", "Al", "Al", "Al", "Al", "Al", "V", "V", "V", "V", "V", "C", "C", "C", "C", "C", "V", "V", "V", "V", "V", "F", "F", "F", "F", "F", "F", "C", "C", "C", "C", "C", "C", "C", "C", "C", "C", "C", "C", "C", "C", "C", "C", "C", "C", "C", "C", "C", "C", "C", "C", "C", "C", "C", "C", "C", "C", "C", "C", "C", "C", "C", "C", "C", "C", "C", "C", "C", "C", "C", "C", "C", "C", "C", "C", "C", "C", "C", "C", "C", "C", "C", "C", "C", "C", "C", "C", "C", "C", "C", "C", "C", "C", "C", "C", "C", "C", "C", "C", "C", "C", "C", "C", "C", "C", "C", "C", "C", "C", "C", "C", "C", "C", "C", "C", "C", "C", "C", "C", "C", "C", "C", "C", "C", "C", "C", "C", "C", "C", "C", "C", "C", "C", "C", "C", "F", "F", "F", "F", "F", "F", "V", "V", "V", "V", "V", "C", "C", "C", "C", "C", "V", "V", "V", "V", "V", "Al", "Al", "Al", "Al", "Al", "V", "V", "V", "V", "V", "C", "C", "C", "C", "C", "V", "V", "V", "V", "V", "Al", "Al", "Al", "Al", "Al"], "cartesian_positions_angstrom": [[-3.42, -0.002, -14.134], [-5.937, -4.534, -14.133], [-0.902, -1.513, -14.134], [-3.42, -3.023, -14.133], [-3.419, -6.043, -14.135], [-6.762, -6.048, -13.015], [-4.245, -1.515, -13.014], [-1.729, -0.006, -13.016], [-1.728, -3.026, -13.013], [-4.245, -4.536, -13.014], [-5.07, -0.006, -12.016], [-2.549, -1.518, -12.013], [-5.065, -6.05, -12.016], [-5.067, -3.027, -12.013], [-2.55, -4.54, -12.014], [-5.037, -0.001, -8.315], [-2.507, -5.034, -8.32], [-5.048, -2.517, -8.318], [-2.506, -2.519, -8.321], [-5.048, -5.034, -8.316], [-5.04, -7.561, -8.319], [-4.588, -0.0, -7.046], [-4.59, -2.518, -7.05], [-2.962, -5.034, -7.05], [-2.965, -2.518, -7.054], [-4.588, -5.035, -7.049], [-2.963, 0.0, -7.053], [-2.595, -6.292, -6.242], [-4.96, -1.261, -6.242], [-2.595, -3.775, -6.244], [-4.958, -3.776, -6.243], [-2.596, -1.259, -6.246], [-4.957, -6.295, -6.244], [-3.777, -3.776, -5.261], [-3.777, -6.294, -5.26], [-1.261, -1.26, -5.428], [-3.777, -1.258, -5.263], [-6.293, -6.294, -5.426], [-1.259, -3.776, -5.427], [-3.776, -5.035, -4.408], [-3.777, -7.554, -4.407], [-3.776, -2.516, -4.408], [-3.776, -0.001, -4.407], [-1.259, -2.518, -4.499], [-6.295, -5.035, -4.499], [-5.036, -5.036, -3.561], [-5.036, -2.518, -3.561], [-2.518, -5.036, -3.561], [-2.518, -2.518, -3.561], [-2.518, 0.0, -3.561], [0.0, 0.0, -3.561], [-5.036, -3.777, -2.67], [-5.036, -1.259, -2.67], [-2.518, -3.777, -2.67], [-2.518, -1.259, -2.67], [-5.036, -6.294, -2.67], [-2.518, -6.294, -2.67], [-3.777, -6.294, -1.78], [-3.777, -3.777, -1.78], [-6.294, -6.294, -1.78], [-6.294, -3.777, -1.78], [-1.259, -1.259, -1.78], [-3.777, -1.259, -1.78], [-3.777, -5.036, -0.89], [-3.777, -2.518, -0.89], [-6.294, -5.036, -0.89], [-1.259, -2.518, -0.89], [-1.259, 0.0, -0.89], [-3.777, 0.0, -0.89], [-2.518, -7.553, 0.0], [-2.518, -5.036, 0.0], [-5.036, -7.553, 0.0], [-5.036, -5.036, 0.0], [-5.036, -2.518, 0.0], [-2.518, -2.518, 0.0], [-2.518, -6.294, 0.89], [-2.518, -3.777, 0.89], [-5.036, -6.294, 0.89], [-5.036, -3.777, 0.89], [-5.036, -1.259, 0.89], [-2.518, -1.259, 0.89], [-3.777, -1.259, 1.78], [-6.294, -6.294, 1.78], [-1.259, -1.259, 1.78], [-3.777, -6.294, 1.78], [-3.777, -3.777, 1.78], [-1.259, -3.777, 1.78], [-6.294, -7.553, 2.67], [-6.294, -5.036, 2.67], [-3.777, -7.553, 2.67], [-3.777, -5.036, 2.67], [-3.777, -2.518, 2.67], [-1.259, -2.518, 2.67], [-2.518, -2.518, 3.561], [-5.036, -7.553, 3.561], [-5.036, -2.518, 3.561], [-2.518, -7.553, 3.561], [-2.518, -5.036, 3.561], [-5.036, -5.036, 3.561], [-5.046, -6.294, 4.452], [-5.044, -3.777, 4.452], [-2.507, -3.777, 4.452], [-2.51, -6.294, 4.452], [-5.042, -1.259, 4.451], [-2.506, -1.259, 4.451], [-1.255, -1.259, 5.39], [-3.778, -6.295, 5.295], [-6.293, -3.775, 5.392], [-3.775, -3.776, 5.294], [-6.296, -6.297, 5.392], [-3.774, -1.259, 5.292], [-3.775, -7.554, 6.149], [-1.257, -2.517, 6.318], [-6.295, -5.036, 6.316], [-3.777, -5.035, 6.148], [-3.775, -2.517, 6.149], [-3.777, -0.001, 6.149], [-4.958, -5.037, 7.131], [-2.594, 0.001, 7.131], [-2.594, -2.519, 7.132], [-2.596, -5.037, 7.132], [-4.955, -2.519, 7.133], [-2.598, -7.55, 7.135], [-2.962, -1.259, 7.931], [0.451, -1.26, 7.935], [-4.586, -3.779, 7.933], [-2.964, -3.778, 7.934], [-2.966, -6.292, 7.938], [-4.588, -6.295, 7.933], [-2.507, -1.258, 9.202], [-2.509, -3.779, 9.206], [-5.05, -6.295, 9.203], [-5.04, -3.776, 9.208], [-2.504, -6.29, 9.21], [-5.04, -1.262, 9.211], [-2.49, -5.807, 12.378], [-5.007, -4.273, 12.38], [-2.506, -2.784, 12.382], [-5.024, -7.297, 12.382], [-4.998, -1.263, 12.378], [-5.83, -5.79, 13.38], [-3.312, -4.295, 13.38], [-3.309, -1.266, 13.381], [-5.833, -2.772, 13.376], [-3.314, -7.313, 13.375], [-1.618, -4.289, 14.491], [-4.136, -2.78, 14.492], [-6.654, -7.311, 14.492], [-4.136, -5.803, 14.491], [-1.618, -1.269, 14.488], [-4.951, -4.286, 16.632], [-2.433, -2.774, 16.632], [-4.952, -1.264, 16.632], [-4.95, -7.308, 16.632], [-2.434, -5.796, 16.632], [-1.626, -4.286, 18.755], [-4.144, -2.775, 18.755], [-1.626, -1.265, 18.756], [-6.662, -7.307, 18.755], [-4.144, -5.796, 18.756], [-5.83, -5.795, 19.838], [-3.312, -4.284, 19.838], [-5.83, -2.774, 19.838], [-3.312, -1.264, 19.838], [-3.312, -7.306, 19.838], [-4.998, -4.284, 20.921], [-2.481, -2.773, 20.921], [-4.998, -1.262, 20.921], [-4.998, -7.305, 20.921], [-2.481, -5.794, 20.921], [-1.674, -4.284, 23.05], [-4.192, -2.774, 23.05], [-1.674, -1.263, 23.05], [-6.709, -7.304, 23.05], [-4.191, -5.794, 23.05], [-5.937, -7.555, -14.135], [-8.455, -12.088, -14.134], [-3.42, -9.066, -14.136], [-5.938, -10.576, -14.134], [-5.938, -13.598, -14.135], [-9.281, -13.602, -13.015], [-6.763, -9.069, -13.015], [-4.245, -7.558, -13.018], [-4.246, -10.58, -13.016], [-6.764, -12.09, -13.015], [-7.586, -7.56, -12.017], [-5.066, -9.071, -12.016], [-7.584, -13.603, -12.014], [-7.586, -10.58, -12.015], [-5.068, -12.093, -12.016], [-7.55, -7.556, -8.315], [-5.039, -12.589, -8.317], [-7.554, -10.068, -8.317], [-5.039, -10.07, -8.322], [-7.549, -12.593, -8.317], [-7.546, -15.104, -8.322], [-7.999, -7.553, -7.045], [-8.0, -10.072, -7.046], [-4.589, -12.588, -7.047], [-4.59, -10.072, -7.052], [-8.0, -12.591, -7.048], [-4.588, -7.555, -7.05], [-4.959, -13.847, -6.241], [-7.631, -8.812, -6.241], [-4.959, -11.329, -6.243], [-7.632, -11.333, -6.242], [-4.957, -8.813, -6.243], [-7.632, -13.85, -6.242], [-6.295, -11.331, -5.427], [-6.296, -13.849, -5.426], [-3.776, -8.813, -5.259], [-6.293, -8.812, -5.427], [-8.813, -13.848, -5.259], [-3.778, -11.331, -5.261], [-6.294, -12.589, -4.499], [-6.294, -15.108, -4.499], [-6.294, -10.072, -4.499], [-6.295, -7.554, -4.498], [-3.777, -10.072, -4.407], [-8.812, -12.588, -4.406], [-7.553, -12.589, -3.561], [-7.553, -10.071, -3.561], [-5.035, -12.589, -3.561], [-5.035, -10.071, -3.561], [-5.035, -7.553, -3.561], [-2.518, -7.553, -3.561], [-7.553, -11.33, -2.67], [-7.553, -8.812, -2.67], [-5.035, -11.33, -2.67], [-5.035, -8.812, -2.67], [-7.553, -13.848, -2.67], [-5.035, -13.848, -2.67], [-6.294, -13.848, -1.78], [-6.294, -11.33, -1.78], [-8.812, -13.848, -1.78], [-8.812, -11.33, -1.78], [-3.777, -8.812, -1.78], [-6.294, -8.812, -1.78], [-6.294, -12.589, -0.89], [-6.294, -10.071, -0.89], [-8.812, -12.589, -0.89], [-3.777, -10.071, -0.89], [-3.777, -7.553, -0.89], [-6.294, -7.553, -0.89], [-5.035, -15.106, 0.0], [-5.035, -12.589, 0.0], [-7.553, -15.106, 0.0], [-7.553, -12.589, 0.0], [-7.553, -10.071, 0.0], [-5.035, -10.071, 0.0], [-5.035, -13.848, 0.89], [-5.035, -11.33, 0.89], [-7.553, -13.848, 0.89], [-7.553, -11.33, 0.89], [-7.553, -8.812, 0.89], [-5.035, -8.812, 0.89], [-6.294, -8.812, 1.78], [-8.812, -13.848, 1.78], [-3.777, -8.812, 1.78], [-6.294, -13.848, 1.78], [-6.294, -11.33, 1.78], [-3.777, -11.33, 1.78], [-8.812, -15.106, 2.67], [-8.812, -12.589, 2.67], [-6.294, -15.106, 2.67], [-6.294, -12.589, 2.67], [-6.294, -10.071, 2.67], [-3.777, -10.071, 2.67], [-5.035, -10.071, 3.561], [-7.553, -15.106, 3.561], [-7.553, -10.071, 3.561], [-5.035, -15.106, 3.561], [-5.035, -12.589, 3.561], [-7.553, -12.589, 3.561], [-7.542, -13.847, 4.452], [-7.545, -11.33, 4.452], [-5.045, -11.33, 4.452], [-5.043, -13.848, 4.452], [-7.547, -8.812, 4.451], [-5.048, -8.812, 4.451], [-3.78, -8.812, 5.292], [-6.292, -13.849, 5.391], [-8.813, -11.328, 5.295], [-6.296, -11.329, 5.392], [-8.81, -13.848, 5.295], [-6.298, -8.811, 5.39], [-6.292, -15.108, 6.318], [-3.777, -10.069, 6.15], [-8.809, -12.588, 6.149], [-6.292, -12.589, 6.317], [-6.297, -10.069, 6.317], [-6.297, -7.555, 6.32], [-7.629, -12.59, 7.133], [-4.958, -7.552, 7.13], [-4.96, -10.069, 7.131], [-4.955, -12.589, 7.132], [-7.633, -10.071, 7.135], [-4.955, -15.107, 7.134], [-4.588, -8.811, 7.93], [-2.966, -8.811, 7.936], [-8.002, -11.332, 7.935], [-4.588, -11.328, 7.931], [-4.585, -13.848, 7.934], [-7.998, -13.848, 7.935], [-5.047, -8.811, 9.201], [-5.045, -11.329, 9.203], [-7.542, -13.848, 9.207], [-7.547, -11.328, 9.21], [-5.041, -13.846, 9.209], [-7.548, -8.815, 9.214], [-5.008, -13.359, 12.379], [-7.524, -11.825, 12.378], [-5.024, -10.336, 12.381], [-7.541, -14.85, 12.383], [-7.513, -8.816, 12.375], [-8.348, -13.342, 13.38], [-5.829, -11.847, 13.381], [-5.826, -8.819, 13.381], [-8.35, -10.325, 13.375], [-5.832, -14.865, 13.377], [-4.135, -11.841, 14.491], [-6.654, -10.333, 14.492], [-9.171, -14.864, 14.492], [-6.654, -13.355, 14.49], [-4.135, -8.822, 14.488], [-7.469, -11.839, 16.632], [-4.95, -10.327, 16.632], [-7.469, -8.817, 16.632], [-7.468, -14.86, 16.632], [-4.951, -13.349, 16.632], [-4.144, -11.839, 18.756], [-6.662, -10.328, 18.755], [-4.144, -8.818, 18.756], [-9.18, -14.861, 18.755], [-6.662, -13.35, 18.755], [-8.348, -13.349, 19.838], [-5.83, -11.838, 19.838], [-8.348, -10.327, 19.838], [-5.83, -8.816, 19.838], [-5.83, -14.859, 19.838], [-7.516, -11.837, 20.921], [-4.998, -10.326, 20.921], [-7.516, -8.815, 20.921], [-7.516, -14.858, 20.921], [-4.998, -13.347, 20.921], [-4.192, -11.838, 23.05], [-6.71, -10.327, 23.05], [-4.192, -8.816, 23.05], [-9.227, -14.858, 23.05], [-6.709, -13.348, 23.05]]}}], "notes_on_the_results": {"notes": ["the relaxation of cells 1 and 2 stopped before it had settled, so those values aren't a fully relaxed interface's", "the search could add or remove atoms at the chemical potentials given, as if from a reservoir, and the interface energy includes what that gained; had the two crystals been their only source, with pure elements left over, the same cells would give −0.76 J/m², or less if those elements reacted in turn"]}, "run_times": ["structure search with the learned potential PET-MAD, 2 runs (175 to 253 atoms): 1,550 to 2,660 s each on 16 vCPUs (AMD EPYC).", "r²SCAN relaxation in our DFT code, 2 runs (175 to 253 atoms): 709 to 2,728 s each on 16 vCPUs (AMD EPYC, Intel Xeon).", "r²SCAN single point in our DFT code (253 atoms): 1,411 s on 16 vCPUs (AMD EPYC).", "relaxation with the learned potential PET-MAD (350 atoms): 31 s on 16 vCPUs (Intel Xeon).", "r²SCAN relaxation in our DFT code (350 atoms): 1,197 s on 16 vCPUs (Intel Xeon).", "r²SCAN single point in our DFT code (350 atoms): 267 s on 16 vCPUs (Intel Xeon)."]}